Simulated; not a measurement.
{"formula": "Sr2PdPtZn", "space_group": "Imm2", "property": "orbital make-up of the electronic states", "method": {"name": "r²SCAN, with Löwdin's projections of the states", "program": "our DFT code", "known_error": "In our tests on 61 crystals, our DFT code and VASP agreed within 0.05 eV on a centre and 1 point on a share nine times in ten, but another choice of orbitals often changes a share by 10 to 60% of itself, and typically moves a centre by 0.1 eV, or by 0.3 for an early metal's d and 0.7 for a metal's p."}, "notes": ["Our DFT code projects the states on free atoms' orbitals, made orthogonal by Löwdin's method, and our own script averages over energy, so counts and shares are approximate.", "A shell's centre is the mean energy of the middle 80% of its filled states, over all its element's atoms, and its marks are the means around their 10% and 90% points. Its count includes its share of the bonds, so a formally empty shell has one too.", "In our tests against measurement (in arXiv:1505.05245 and arXiv:2007.11150), r²SCAN put the d states of Zn and Cd 1.6 to 3.2 eV too high.", "Energies are from the Fermi level, and states are counted down to −12 eV, or −17 for Zn 3d. A shell may have gaps between its marks, so its centre is a mean and needn't be a level. Weight in a distant band can pull a mark far out, and the centre too.", "Densities of states are of both spins, and are converged to about 5%, except beside narrow peaks and in dips. Those at the Fermi level are averaged over about 0.1 eV, so beside a steep edge they take in its tail.", "The empty d shell of Sr is projected on for the shares, and not for the counts.", "The d shell of Sr is wide enough to take in part of the neighbours' states, so its weight at the Fermi level can be too high.", "These states are calculated without spin–orbit coupling, which would split Pt 5d."], "caution": "Some of these results are doubtful; see the notes after them.", "structure": {"cell": {"a": 4.356, "b": 9.319, "c": 5.831}, "sites": [["Sr", "4d", 0, 0.3051, 0], ["Pd", "2a", 0, 0, 0.2483], ["Pt", "2a", 0, 0, 0.7506], ["Zn", "2b", 0, 0.5, 0.4936]], "relaxed_in": "r²SCAN", "starting_structure": "a calculated one from the Open Quantum Materials Database"}, "values": {"filled_shells": {"Pd 4d": {"electrons_per_atom": 9.6, "centre_eV": -2.97, "lower_mark_eV": -3.9, "upper_mark_eV": -2.0}, "Pt 5d": {"electrons_per_atom": 9.4, "centre_eV": -3.02, "lower_mark_eV": -4.0, "upper_mark_eV": -2.0}, "Zn 3d": {"electrons_per_atom": 10.0, "centre_eV": -7.34, "lower_mark_eV": -7.5, "upper_mark_eV": -7.2}}, "states_at_the_fermi_level_per_eV_per_atom": 0.45, "mean_states_per_eV_per_atom_in_ranges_from_the_fermi_level": {"−1.5 to 0 eV": 0.34, "−0.3 to 0 eV": 0.41, "0 to 0.3 eV": 0.43, "0 to 1.5 eV": 0.57}, "shares_at_the_fermi_level_percent": {"Sr 4d": 42, "Pt 5d": 7, "Pd 4d": 6, "the rest": 45}, "states_at_the_fermi_level_per_eV_per_atom_of_its_element": {"Sr 4d": 0.47, "Pd 4d": 0.13, "Pt 5d": 0.16, "Zn 3d": 0.009}}, "ground_state": {"method": "r²SCAN", "program": "our DFT code", "energy_above_hull_meV_per_atom": 0, "magnetic_order": "none"}, "notes_on_the_results": {"notes": ["Within 1.5 eV of the Fermi level the density of states, per eV and atom and averaged over about 0.1 eV, is highest (0.88) at +1.40 eV. Within 1.5 eV of the Fermi level it is lowest (0.29) at −0.70 eV.", "The rest of the states lies in shells that aren't named, such as most elements' outer s, or in no orbital, as between the atoms. At the Fermi level it is so large that the named shells are a poor description. Most metals' empty p shells aren't projected on, so their neighbours' counts and shares take in part of that weight."]}, "run_times": {"this_property": ["Our DFT code, r²SCAN single point with density of states, 2 runs (5 atoms, 9×9×9 k-mesh, 17×17×17 k-mesh for the density of states): 39 to 44 s each on 16 vCPUs (AMD EPYC).", "Of these, the runs added for the analysis of the shells (methods run: r²SCAN) used 12 vCPU-minutes.", "Of these, the runs added for the analysis of the Fermi level (methods run: r²SCAN) used 10 vCPU-minutes.", "A calculation may also rest on runs that weren't added for it."]}}